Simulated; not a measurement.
{"formula": "Sr6Se5S", "space_group": "C2/m", "property": "relaxed structure and formation energy", "method": {"name": "r²SCAN+rVV10", "program": "dft", "known_error": "On compounds with a large volume per atom in our tests, it missed measured formation enthalpies by 0.06 eV per atom and volumes by 1.7% on average. Its competing phases and elements may have used any of our builds. Put on one zero, their energies agreed within 0.13 meV per atom in nine of ten, but about one magnetic run in fifty ended in another state."}, "notes": ["A learned potential took the relaxation's first steps, and DFT finished it. No distortion of lower symmetry was looked for, except any that an order of spins or orbitals brings, so the crystal may be unstable against one.", "The hull is built from a list of measured and predicted phases of these elements, in the same method. Most of those were relaxed by a learned potential and then loosely by DFT, which in a few left the potential's cell as it was.", "A label such as Sr1 counts that element's sites, in the structure's order.", "The formation energy is relative to fcc Sr (ferromagnetic in r²SCAN+rVV10, unlike the real metal; the moments lower that metal by about 8 meV per Sr atom), trigonal Se and orthorhombic S₈.", "Our list of phases has no other structure of this formula, so none was compared.", "The gap in r²SCAN+rVV10 is typically 20 to 30% too narrow, by our tests."], "structure": {"cell": {"a": 7.6, "b": 13.162, "c": 7.598, "beta": 109.48}, "sites": [["Sr", "4i", 0.2546, 0, 0.7468], ["Sr", "8j", 0.2464, 0.3361, 0.7473], ["Se", "2a", 0, 0, 0], ["Se", "4g", 0, 0.3324, 0], ["Se", "4h", 0, 0.1666, 0.5], ["S", "2d", 0, 0.5, 0.5]], "relaxed_in": "r²SCAN+rVV10", "before_relaxation": {"source": "a calculated one from the Alexandria database", "space_group": "C2/m", "cell": {"a": 7.673, "b": 13.288, "c": 7.67, "beta": 109.48}, "sites": [["Sr", "4i", 0.2549, 0, 0.7466], ["Sr", "8j", 0.2462, 0.3362, 0.7473], ["Se", "2a", 0, 0, 0], ["Se", "4g", 0, 0.3325, 0], ["Se", "4h", 0, 0.1666, 0.5], ["S", "2d", 0, 0.5, 0.5]]}}, "values": {"formation_energy_eV_per_atom": -2.401, "energy_above_hull_meV_per_atom": 4, "cohesive_energy_eV_per_atom": 4.75, "band_gap_eV": 2.62, "gap_is_direct": false, "least_direct_gap_eV": 3.09, "density_g_per_cm3": 4.41, "volume_Å3_per_atom": 29.86, "magnetic_order": "none", "dimensions_of_bonding": 3, "is_polar": false, "nearest_neighbours_Å": {"Sr–S": 3.05, "Sr–Se": 3.1}, "neighbours": {"Sr1": "1 S at 3.05 Å and 5 Se (4 at 3.11 and 1 at 3.15 Å) [SrSSe₅ octahedron]", "Sr2": "1 S at 3.06 Å and 5 Se (2 at 3.10, 2 at 3.11 and 1 at 3.14 Å) [SrSSe₅ octahedron]", "Se1": "6 Sr (4 at 3.10 and 2 at 3.15 Å)", "Se2": "6 Sr (2 at 3.10, 2 at 3.11 and 2 at 3.14 Å)", "Se3": "6 Sr at 3.11 Å", "S": "6 Sr (2 at 3.05 and 4 at 3.06 Å)"}, "lowest_mixture_of_other_formulas": [{"formula": "SrSe", "space_group": "Fm-3m", "share_of_atoms": 0.833, "formation_energy_eV_per_atom": -2.388, "structure_is_from": "the Materials Project"}, {"formula": "SrS", "space_group": "Fm-3m", "share_of_atoms": 0.167, "formation_energy_eV_per_atom": -2.489, "structure_is_from": "the Materials Project"}], "energy_above_that_mixture_meV_per_atom": 4}, "notes_on_the_results": {"notes": ["Through its 5 Se and 1 S, each Sr shares edges with 12 Sr, and corners with 6 Sr (Sr–S/Se–Sr 178 to 180°).", "The relaxed crystal is itself among the listed phases, one from Alexandria.", "No moments survive from a start with parallel spins.", "The band gap is indirect, from Γ to the zone-boundary point k = (0.5, 0.5, −0.5). The least direct gap lies at a point near k = (0, 0.89, 0). Here k is in the reciprocal axes of the conventional cell."]}, "run_times": {"relaxation_and_ground_state": ["The learned potential PET-MAD, first guess at the structure, which DFT may not use (12 atoms): 17 s on 4 vCPUs (AMD EPYC).", "r²SCAN+rVV10 single point (12 atoms, 3×3×3 k-mesh, spin-polarised): 14 s on 4 vCPUs (AMD EPYC).", "r²SCAN+rVV10 single point (12 atoms, 5×5×5 k-mesh): 15 s on 16 vCPUs (AMD EPYC).", "r²SCAN+rVV10 relaxation (12 atoms, 3×3×3 k-mesh, 5 steps): 9 s on 16 vCPUs (AMD EPYC).", "r²SCAN+rVV10 single point with band energies, 2 runs (12 atoms, 3×3×3 k-mesh): 7 s (bands at 27 k-points) and 11 s (bands at 77 k-points) on 16 vCPUs (AMD EPYC).", "r²SCAN+rVV10 single point with band energies (12 atoms, 3×3×3 k-mesh, bands at 17 k-points): 13 s on 4 vCPUs (AMD EPYC).", "Together these used 14 vCPU-minutes."]}}